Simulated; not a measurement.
{"formula": "Ga2AsP", "space_group": "P-4m2", "property": "doping limits", "method": {"name": "r²SCAN supercells of the charged native defects, at one k-point, corrected for their size, and set against HSE06's band edges", "program": "VASP 6.6.1, with our DFT code for the band edges and the permittivity, and pydefect 0.10.1 for the correction", "known_error": "Where two crystals' limits differed by 0.75 eV or more, the one with the lower value had reached the higher measured carrier density in 26 of 26 p-type pairs, mostly against three oxides, and 36 of 47 n-type ones, and in wide gaps the limits can be too hopeful by 0.7 eV or more."}, "notes": ["The limits are from vacancies of Ga, As and P; interstitial Ga, As and P; the antisites P on Ga, As on Ga, Ga on P and Ga on As. Net charges are in brackets, with any spin. With its electrons paired, each is taken at its usual charges, or, if it has none, at growing charges of both signs, up to one that is too great for it, and beyond 4 only as far as its ions' full charges lead. Unpaired electrons are tried where one of those states has a level for them. A listed state needn't be the defect's stable one anywhere in the gap, and at a high charge may include carriers that the host traps beside it. The supercell has 48 atoms, and its images lie 10.4 Å apart. There, at one mean-value k-point, away from Γ, VASP relaxed 82 defect structures with PBEsol, and then, with r²SCAN, each defect's best at each charge that it held. A relaxation stops, often at its first step in the second functional, once it is predicted to gain under 4 meV more in the first or 8 meV in the second, and that gain is counted. One that runs out of steps may have up to 50 meV left. The size correction (after Kumagai and Oba) uses a static permittivity of 12.3.", "A limit is the Fermi level at which the first of these native defects costs nothing, and says nothing of whether a dopant dissolves or is shallow.", "The remaining notes are on the crystal's structure and ground state.", "The gap in r²SCAN is typically 20 to 30% too narrow, by our tests."], "caution": "Some of these results are doubtful; see the notes after them.", "structure": {"cell": {"a": 3.929, "c": 5.559}, "sites": [["Ga", "2g", 0, 0.5, 0.2585], ["As", "1a", 0, 0, 0], ["P", "1c", 0.5, 0.5, 0.5]], "relaxed_in": "r²SCAN", "starting_structure": "an ordered model of a disordered alloy, made by putting other elements into a structure from the Materials Project or the Crystallography Open Database and relaxing it with the learned potential PET-OMat"}, "values": {"host_band_gap_eV": 1.89, "p_type_limit_above_valence_band_eV": -0.76, "n_type_limit_below_conduction_band_eV": -0.1, "growth_for_these_limits": "the best for each doping"}, "ground_state": {"method": "r²SCAN", "program": "our DFT code", "energy_above_hull_meV_per_atom": 8, "magnetic_order": "none"}, "notes_on_the_results": {"notes": ["Aligned by the mean electrostatic potential, HSE06's valence-band top lies 0.20 eV below r²SCAN's, and its conduction-band bottom 0.14 eV above r²SCAN's, whose gap is 1.55 eV with the supercell's settings. The chemical potentials are bounded by the crystal's competing phases, calculated in our DFT code with r²SCAN at 0 K. Any lower form of its own formula is ignored. These energies put the crystal 8 meV per atom above its competing phases of other formulas, which is within the functional's error, so it is taken as level with them, which narrows the chemical potentials' range or fixes them.", "p-type limit: −0.76 eV, counted from the valence-band top into the gap, and so inside the band. Only with the Fermi level there would the P vacancy (3+) and As on Ga (2+) cost nothing. This is with chemical potentials, counted from the elements at 0 K, of −0.38 eV for Ga, −0.52 eV for As and −0.67 eV for P, in equilibrium with solid GaAs from the Materials Project and solid GaP from the Materials Project.", "In that growth, with the Fermi level at the valence-band top, the formation energies, in the order in which the donors would pin it, are 2.28 eV for the P vacancy (3+), 1.52 eV for As on Ga (2+), 1.54 eV for P on Ga (2+), 2.37 eV for the As vacancy (3+), 2.53 eV for interstitial Ga (3+), 2.37 eV for the As vacancy (2+, spin 1/2), 2.40 eV for the P vacancy (2+, spin 1/2), 2.42 eV for interstitial Ga (2+, spin 1/2), 3.91 eV for interstitial As (3+), 4.05 eV for interstitial P (3+), 3.74 eV for interstitial P (2+, spin 1/2), 1.92 eV for As on Ga (+, spin 1/2), 4.06 eV for interstitial As (2+, spin 1/2), 2.19 eV for the As vacancy (+), 2.24 eV for P on Ga (+, spin 1/2), 2.43 eV for the P vacancy (+), 2.46 eV for interstitial Ga (+), 3.39 eV for interstitial P (+) and 3.56 eV for interstitial As (+). Where a defect costs more at a greater charge, by these energies it never takes that charge with the Fermi level in the gap. Around the P vacancy (3+), its 4 nearest Ga (at first 2.38 Å away) move about 0.55 Å outwards.", "n-type limit: −0.10 eV, counted from the conduction-band bottom into the gap, and so inside the band. Only with the Fermi level there would the Ga vacancy (3−) and Ga on P (2−) cost nothing. By HSE06's edges that is too near the edge to tell whether n-type doping is hindered. This is with chemical potentials, counted from the elements at 0 K, of −0.33 eV for Ga, −0.58 eV for As and −0.72 eV for P, in equilibrium with solid GaAs from the Materials Project and solid GaP from the Materials Project.", "In that growth, with the Fermi level at the conduction-band bottom, the formation energies, in the order in which the acceptors would pin it, are 0.31 eV for the Ga vacancy (3−), 0.21 eV for Ga on P (2−), 0.27 eV for Ga on As (2−), 1.51 eV for the As vacancy (3−), 1.06 eV for the Ga vacancy (2−, spin 1/2), 2.13 eV for the P vacancy (4−, spin 1/2), 2.23 eV for the As vacancy (4−, spin 1/2), 1.79 eV for the P vacancy (3−), 1.56 eV for the As vacancy (2−, spin 1/2), 1.98 eV for the P vacancy (2−, spin 1/2), 1.00 eV for Ga on As (−, spin 1/2), 1.11 eV for Ga on P (−, spin 1/2), 1.64 eV for the As vacancy (−), 5.20 eV for interstitial P (3−), 5.92 eV for interstitial As (3−), 2.21 eV for the P vacancy (−), 5.13 eV for interstitial P (2−, spin 1/2), 5.71 eV for interstitial As (2−, spin 1/2), 3.11 eV for interstitial P (−) and 3.44 eV for interstitial As (−). Where a defect costs more at a greater charge, by these energies it never takes that charge with the Fermi level in the gap. Around the Ga vacancy (3−), its 2 nearest P (at first 2.38 Å away) move about 0.15 Å inwards, and its 2 nearest As (at first 2.43 Å away) move about 0.25 Å inwards.", "A hole or an electron in a wide orbital that is made of a band's own states is taken to move with that band's edge from r²SCAN to HSE06. The formation energies above include that change, which is 0.14 eV for the As vacancy (4−, spin 1/2). Far inside a band, a charge state that wasn't calculated can form first. So may one that the defect doesn't hold at the band's edge. Such a limit can therefore be too hopeful, by up to about 1 eV.", "Another form of this crystal is 4 meV per atom lower, so this one may be unstable to a distortion that this supercell can't hold."]}, "run_times": {"this_property": ["Our DFT code, r²SCAN single point (4 atoms, 96 k-points): 5 s on 4 vCPUs (AMD EPYC).", "Our DFT code, HSE06 single point with band energies (4 atoms, 108 k-points, bands at 1 k-point): 13 s on 16 vCPUs (AMD EPYC).", "Our DFT code, r²SCAN single point with band energies (4 atoms, 216 k-points, bands at 4 k-points): 7 s on 4 vCPUs (AMD EPYC).", "Our DFT code, r²SCAN DFPT Γ-point phonons, permittivity and Born charges with their ground state (4 atoms, 245 k-points, 1,183-point k-mesh for the density and further k-points of its own for the field's response): 41 s on 4 vCPUs (AMD EPYC).", "pydefect, finite-size charge corrections, 121 runs: 2 to 3 s each on 4 vCPUs, summing to 4.1 min.", "Its runs, timed or not, include those on the perfect crystal, and any on an element, but not those behind its hull of competing phases."]}}